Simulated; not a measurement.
{"material": "amorphous Ta₄₇Si₂₅La₁₉Hf₉ oxide", "family": "amorphous high-κ oxides", "design": {"base": "Ta", "second": "Si", "second_percent": 25, "third": "La", "third_percent": 19, "fourth": "Hf", "fourth_percent": 9, "nitrogen": 0}, "nominal_atomic_percent": {"Hf": 2.87, "La": 6.05, "O": 68.15, "Si": 7.96, "Ta": 14.97}, "method": "One cell of this glass, which learned potentials quenched from the melt and DFT then relaxed. One cell's values scatter about the glass's. Springs kept the hot anions from pairing. So fast a quench leaves more disorder than a real glass has, and the composition may really crystallise or unmix. VASP then calculated the cells in r²SCAN+rVV10 at one k-point, without spin. A cell counts as relaxed if no force is over 0.15 eV/Å. A learned potential proposes how the ions follow a strain or a field, and directions in which it slides are pinned. That can leave one cell's modulus a fifth too high. The moduli are Voigt's averages, an upper bound. Neighbours are counted within 1.32 times the cation's usual distance to its three nearest anions, and their means are over the cations. The mean bond length averages each kind of bond's median. The formation energy is from the elements' crystals and molecules, whose runs had their own cutoff and k-meshes, with no correction. The electrons' responses are plain r²SCAN's. The spectrum is of independent electrons on a finer mesh, with the empty bands raised by HSE06's shift. Tauc's line is fitted where α is 30,000 to 200,000 per cm, and no gap is given where it ends well below the cells' lowest transitions. The index is at 633 nm, from ε∞ in a finite field, with that spectrum's dispersion.", "check_against_measurements": {"summary": "Against measurements on dense films and bulk glasses of oxides and oxynitrides, this method's mean error, and its root-mean-square error in a change, were: density 1% low and 5% (45 cases); Young's modulus 18% low and 21% (29 cases); index 1% high and 3% (34 cases); dielectric constant κ 3% low and 37% (76 cases); Tauc gap 13% low and 23% (31 cases, and 1 with no value). Over amorphous materials of all sorts, they were 1% high and 2% for 50 bond lengths, and 1% high and 13% for 53 coordination numbers. No formation energy or thermal conductivity was compared.", "properties": {"density": {"bar": "met", "least_change_taken_as_resolved": "12%"}, "Young's modulus": {"bar": "missed, with an error in a change of 21% (23% among films), against a bar of 11% and 64% for predicting no change", "least_change_taken_as_resolved": "26%"}, "refractive index": {"bar": "missed, with an error in a change of 4.1% among films, against a bar of 3.5% and 19% for predicting no change", "least_change_taken_as_resolved": "7%"}, "dielectric constant κ": {"bar": "missed, with an error in a change of 37% (45% among films), against a bar of 15% and 90% for predicting no change", "least_change_taken_as_resolved": "57%"}, "Tauc gap": {"bar": "missed, with an error in a change of 23%, against a bar of 9% and 39% for predicting no change", "least_change_taken_as_resolved": "26%"}, "mean bond length": {"bar": "missed, with an error in a change of 2.7% among films, against a bar of 2% and 22% for predicting no change", "least_change_taken_as_resolved": "4%"}, "mean coordination number": {"bar": "missed, with an error in a change of 13% (15% among films), against a bar of 10% and 69% for predicting no change", "least_change_taken_as_resolved": "17%"}}}, "atoms_in_the_cell": {"Hf": 2, "La": 6, "O": 69, "Si": 8, "Ta": 16}, "density_g_per_cm3": 6.35, "youngs_modulus_gpa": 89.198, "mean_coordination": 5.594, "mean_bond_length_angstrom": 2.053, "formation_energy_ev_per_atom": -3.202, "static_dielectric_constant": 13.646, "refractive_index": 1.938, "tauc_gap_ev": 5.154, "bulk_modulus_gpa": 78.871, "shear_modulus_gpa": 34.006, "electronic_dielectric_constant": 3.64, "hse06_gap_between_levels_at_gamma_ev": 4.888, "failures": [], "structure_from_the_learned_potential": {"cubic_cell_side_angstrom": 11.253, "positions_angstrom": {"Hf": [[1.623, 3.067, 8.487], [8.085, 5.224, 9.857]], "La": [[0.178, 10.642, 9.378], [8.857, 2.169, 0.796], [3.086, 0.754, 2.901], [2.643, 7.244, 9.619], [6.687, 1.591, 4.031], [8.918, 9.781, 6.484]], "O": [[8.484, 0.164, 4.724], [1.999, 1.121, 1.009], [7.819, 9.223, 8.875], [1.144, 2.497, 4.109], [11.165, 3.843, 7.638], [4.693, 4.276, 1.786], [9.617, 4.726, 11.066], [9.644, 2.076, 3.284], [1.079, 2.609, 10.264], [7.082, 9.352, 0.325], [0.155, 6.399, 0.976], [6.806, 7.032, 9.733], [9.287, 6.95, 9.406], [4.133, 2.649, 4.162], [1.006, 5.201, 3.097], [5.133, 8.157, 4.855], [4.705, 10.116, 1.935], [7.481, 0.329, 2.076], [6.406, 6.862, 6.995], [9.929, 9.454, 10.845], [10.976, 9.343, 5.602], [7.767, 5.332, 5.377], [9.712, 4.876, 2.353], [5.949, 3.258, 5.898], [2.421, 9.061, 11.232], [5.38, 10.971, 4.642], [8.623, 2.92, 6.723], [6.874, 0.888, 10.776], [10.648, 1.113, 5.569], [2.551, 2.881, 6.461], [2.156, 8.129, 4.886], [4.625, 11.147, 10.837], [5.174, 5.607, 5.259], [2.776, 5.299, 5.097], [1.918, 11.173, 5.045], [2.159, 9.588, 8.53], [10.383, 4.268, 4.924], [0.159, 7.834, 3.15], [3.329, 7.06, 7.307], [4.26, 0.109, 8.271], [8.527, 3.001, 9.693], [10.726, 0.886, 11.234], [6.992, 3.029, 1.917], [4.535, 4.595, 7.429], [6.335, 4.378, 8.889], [8.282, 5.11, 7.811], [5.23, 2.914, 10.874], [10.309, 6.461, 6.969], [3.855, 9.626, 6.43], [8.857, 7.041, 0.763], [2.501, 7.108, 2.106], [4.779, 7.628, 0.936], [4.385, 5.604, 10.685], [1.104, 1.186, 7.702], [3.706, 2.433, 9.078], [6.441, 6.456, 2.813], [4.634, 8.85, 8.871], [10.446, 8.894, 8.133], [0.612, 6.833, 9.087], [6.417, 9.522, 6.724], [7.989, 8.15, 4.828], [9.429, 0.398, 8.232], [0.108, 2.933, 1.454], [6.547, 1.35, 8.212], [6.901, 5.189, 0.275], [2.214, 9.784, 2.748], [2.602, 4.757, 9.028], [5.054, 1.472, 1.816], [10.88, 10.876, 3.409]], "Si": [[0.728, 1.838, 0.393], [3.618, 9.918, 8.02], [5.251, 9.704, 5.586], [9.898, 0.703, 4.142], [10.547, 7.308, 8.369], [0.974, 6.653, 2.364], [9.891, 5.779, 1.006], [5.515, 2.931, 1.274]], "Ta": [[6.493, 4.805, 6.895], [5.508, 5.902, 1.194], [3.476, 7.028, 5.543], [4.416, 4.23, 9.406], [6.191, 10.92, 0.927], [3.968, 3.846, 5.526], [0.742, 9.366, 4.125], [9.826, 4.64, 6.64], [1.226, 1.425, 5.794], [5.163, 1.139, 9.621], [3.313, 8.798, 1.505], [11.096, 3.714, 3.217], [8.331, 1.874, 8.242], [6.796, 6.83, 4.637], [6.335, 8.207, 8.35], [8.506, 8.417, 10.685]]}}, "structure_relaxed_by_dft": {"cubic_cell_side_angstrom": 11.229, "positions_angstrom": {"Hf": [[1.587, 3.09, 8.455], [8.077, 5.215, 9.852]], "La": [[0.222, 10.62, 9.397], [8.848, 2.134, 0.802], [3.092, 0.747, 2.92], [2.677, 7.211, 9.626], [6.687, 1.616, 4.012], [8.9, 9.753, 6.501]], "O": [[8.45, 0.182, 4.768], [2.045, 1.171, 1.005], [7.824, 9.179, 8.859], [1.141, 2.458, 4.086], [11.063, 3.819, 7.65], [4.661, 4.269, 1.761], [9.602, 4.696, 11.053], [9.595, 2.079, 3.294], [1.09, 2.66, 10.25], [7.059, 9.323, 0.336], [0.153, 6.381, 0.985], [6.793, 7.004, 9.732], [9.292, 6.941, 9.41], [4.101, 2.628, 4.126], [1.014, 5.172, 3.097], [5.152, 8.143, 4.821], [4.674, 10.091, 1.944], [7.482, 0.315, 2.084], [6.4, 6.801, 6.981], [9.924, 9.437, 10.861], [10.936, 9.309, 5.611], [7.812, 5.328, 5.354], [9.682, 4.866, 2.374], [5.928, 3.229, 5.805], [2.337, 9.049, 11.195], [5.357, 10.964, 4.632], [8.41, 3.042, 6.723], [6.846, 0.867, 10.754], [10.611, 1.149, 5.588], [2.522, 2.903, 6.437], [2.162, 8.136, 4.882], [4.597, 11.069, 10.804], [5.195, 5.585, 5.215], [2.789, 5.318, 5.056], [1.895, 11.118, 5.044], [2.155, 9.54, 8.501], [10.358, 4.229, 4.933], [0.155, 7.8, 3.171], [3.37, 7.021, 7.302], [4.225, 0.11, 8.225], [8.49, 2.989, 9.685], [10.747, 0.892, 11.215], [6.978, 3.037, 1.911], [4.566, 4.527, 7.368], [6.347, 4.341, 8.845], [8.289, 5.19, 7.819], [5.208, 2.889, 10.834], [10.34, 6.487, 6.958], [3.852, 9.571, 6.403], [8.817, 7.0, 0.761], [2.504, 7.09, 2.107], [4.717, 7.626, 0.849], [4.38, 5.562, 10.631], [1.117, 1.188, 7.708], [3.666, 2.41, 9.059], [6.41, 6.458, 2.773], [4.633, 8.827, 8.851], [10.449, 8.895, 8.153], [0.635, 6.808, 9.107], [6.406, 9.49, 6.719], [7.976, 8.14, 4.813], [9.414, 0.434, 8.192], [0.094, 2.939, 1.45], [6.517, 1.317, 8.197], [6.871, 5.15, 0.273], [2.165, 9.77, 2.723], [2.62, 4.753, 8.941], [5.062, 1.461, 1.796], [10.828, 10.855, 3.421]], "Si": [[0.758, 1.871, 0.397], [3.615, 9.876, 7.991], [5.254, 9.682, 5.564], [9.863, 0.712, 4.164], [10.555, 7.308, 8.384], [0.974, 6.63, 2.374], [9.866, 5.754, 1.019], [5.501, 2.934, 1.257]], "Ta": [[6.55, 4.729, 6.848], [5.467, 5.9, 1.149], [3.497, 7.037, 5.528], [4.416, 4.19, 9.339], [6.173, 10.892, 0.939], [3.958, 3.85, 5.486], [0.736, 9.347, 4.132], [9.784, 4.698, 6.624], [1.226, 1.418, 5.791], [5.124, 1.115, 9.603], [3.27, 8.796, 1.481], [11.064, 3.697, 3.226], [8.284, 1.889, 8.219], [6.794, 6.808, 4.594], [6.331, 8.16, 8.323], [8.495, 8.401, 10.676]]}}, "run_times": ["melt and quench on the learned potential PET-MAD-S 1.6 (with VASP's single points, to correct its pressure), 6 runs (97 to 104 atoms): 6,870 to 7,899 s each on 4 vCPUs (AMD EPYC).", "r²SCAN+rVV10 relaxation in VASP, 6 runs (97 to 104 atoms): 401 to 9,302 s each on 16 vCPUs (AMD EPYC, Intel Xeon).", "r²SCAN response to a field in VASP, 3 runs (97 to 104 atoms): 1,597 to 3,121 s each on 16 vCPUs (AMD EPYC, Intel Xeon).", "r²SCAN+rVV10 force constants in VASP, 3 runs (97 to 104 atoms): 607 to 1,466 s each on 16 vCPUs (AMD EPYC, Intel Xeon).", "r²SCAN+rVV10 elastic constants in VASP, 5 runs (97 to 104 atoms): 824 to 2,221 s each on 16 vCPUs (AMD EPYC, Intel Xeon).", "HSE06 levels in VASP, 3 runs (97 to 104 atoms): 121 to 546 s each on 16 vCPUs (AMD EPYC).", "r²SCAN optical spectrum in VASP, 3 runs (97 to 104 atoms): 526 to 1,109 s each on 16 vCPUs (AMD EPYC)."]}